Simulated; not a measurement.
{"formula": "C17H19NO3", "space_group": "P2_1", "property": "electric field gradients and quadrupole couplings", "method": {"name": "r²SCAN+rVV10", "program": "dft", "known_error": "In our tests on 74 crystals, 83 quadrupole couplings of various elements lay typically 10% from the measured ones, and within 25% four times in five, though small ones can be far off."}, "notes": ["The gradients are for atoms at rest. Vzz is the tensor's principal value of largest size. A coupling is the size of eQVzz/h, for the isotope's tabulated quadrupole moment Q (Stone, IAEA, INDC(NDS)-0833, 2021). A site's number counts its element's sites in the structure's order.", "Our tests had no ²H, and no ¹⁴N in a molecule. Where water or a CH₃, NH₃ or NH₄ group turns, a measured coupling is an average, and can be far smaller.", "The remaining notes are on the crystal's structure and ground state.", "In a crystal of molecules, the gap in r²SCAN+rVV10 was typically 35 to 45% narrower than by G₀W₀ in our tests."], "caution": "Some of these results are doubtful; see the notes after them.", "values": {"sites": {"C1": {"Vzz_1e21_V_per_m2": 2.82, "asymmetry": 0.22}, "C2": {"Vzz_1e21_V_per_m2": 2.92, "asymmetry": 0.18}, "C3": {"Vzz_1e21_V_per_m2": 2.94, "asymmetry": 0.11}, "C4": {"Vzz_1e21_V_per_m2": 3.4, "asymmetry": 0.07}, "C5": {"Vzz_1e21_V_per_m2": 2.88, "asymmetry": 0.32}, "C6": {"Vzz_1e21_V_per_m2": 2.59, "asymmetry": 0.28}, "C7": {"Vzz_1e21_V_per_m2": 4.46, "asymmetry": 0.1}, "C8": {"Vzz_1e21_V_per_m2": 2.4, "asymmetry": 0.08}, "C9": {"Vzz_1e21_V_per_m2": -0.94, "asymmetry": 0.74}, "C10": {"Vzz_1e21_V_per_m2": 1.88, "asymmetry": 0.43}, "C11": {"Vzz_1e21_V_per_m2": -3.01, "asymmetry": 0.49}, "C12": {"Vzz_1e21_V_per_m2": 2.59, "asymmetry": 0.43}, "C13": {"Vzz_1e21_V_per_m2": 3.0, "asymmetry": 0.23}, "C14": {"Vzz_1e21_V_per_m2": 2.75, "asymmetry": 0.76}, "C15": {"Vzz_1e21_V_per_m2": 1.06, "asymmetry": 0.72}, "C16": {"Vzz_1e21_V_per_m2": 2.95, "asymmetry": 0.54}, "C17": {"Vzz_1e21_V_per_m2": 4.36, "asymmetry": 0.53}, "H1": {"Vzz_1e21_V_per_m2": 2.84, "asymmetry": 0.07, "isotope": "2H", "quadrupole_coupling_size_MHz": 0.196, "highest_NQR_line_MHz": 0.15}, "H2": {"Vzz_1e21_V_per_m2": 2.87, "asymmetry": 0.06, "isotope": "2H", "quadrupole_coupling_size_MHz": 0.199, "highest_NQR_line_MHz": 0.152}, "H3": {"Vzz_1e21_V_per_m2": 2.68, "asymmetry": 0.08, "isotope": "2H", "quadrupole_coupling_size_MHz": 0.185, "highest_NQR_line_MHz": 0.142}, "H4": {"Vzz_1e21_V_per_m2": 2.79, "asymmetry": 0.09, "isotope": "2H", "quadrupole_coupling_size_MHz": 0.193, "highest_NQR_line_MHz": 0.149}, "H5": {"Vzz_1e21_V_per_m2": 2.7, "asymmetry": 0.09, "isotope": "2H", "quadrupole_coupling_size_MHz": 0.186, "highest_NQR_line_MHz": 0.144}, "H6": {"Vzz_1e21_V_per_m2": 2.87, "asymmetry": 0.08, "isotope": "2H", "quadrupole_coupling_size_MHz": 0.198, "highest_NQR_line_MHz": 0.152}, "H7": {"Vzz_1e21_V_per_m2": 2.87, "asymmetry": 0.06, "isotope": "2H", "quadrupole_coupling_size_MHz": 0.198, "highest_NQR_line_MHz": 0.152}, "H8": {"Vzz_1e21_V_per_m2": 2.68, "asymmetry": 0.04, "isotope": "2H", "quadrupole_coupling_size_MHz": 0.185, "highest_NQR_line_MHz": 0.141}, "H9": {"Vzz_1e21_V_per_m2": 2.73, "asymmetry": 0.06, "isotope": "2H", "quadrupole_coupling_size_MHz": 0.188, "highest_NQR_line_MHz": 0.144}, "H10": {"Vzz_1e21_V_per_m2": 2.86, "asymmetry": 0.08, "isotope": "2H", "quadrupole_coupling_size_MHz": 0.198, "highest_NQR_line_MHz": 0.152}, "H11": {"Vzz_1e21_V_per_m2": 2.97, "asymmetry": 0.07, "isotope": "2H", "quadrupole_coupling_size_MHz": 0.205, "highest_NQR_line_MHz": 0.157}, "H12": {"Vzz_1e21_V_per_m2": 2.63, "asymmetry": 0.03, "isotope": "2H", "quadrupole_coupling_size_MHz": 0.182, "highest_NQR_line_MHz": 0.138}, "H13": {"Vzz_1e21_V_per_m2": 2.63, "asymmetry": 0.07, "isotope": "2H", "quadrupole_coupling_size_MHz": 0.182, "highest_NQR_line_MHz": 0.14}, "H14": {"Vzz_1e21_V_per_m2": 2.85, "asymmetry": 0.07, "isotope": "2H", "quadrupole_coupling_size_MHz": 0.197, "highest_NQR_line_MHz": 0.152}, "H15": {"Vzz_1e21_V_per_m2": 2.57, "asymmetry": 0.07, "isotope": "2H", "quadrupole_coupling_size_MHz": 0.177, "highest_NQR_line_MHz": 0.136}, "H16": {"Vzz_1e21_V_per_m2": 3.01, "asymmetry": 0.17, "isotope": "2H", "quadrupole_coupling_size_MHz": 0.208, "highest_NQR_line_MHz": 0.165}, "H17": {"Vzz_1e21_V_per_m2": 2.71, "asymmetry": 0.14, "isotope": "2H", "quadrupole_coupling_size_MHz": 0.187, "highest_NQR_line_MHz": 0.147}, "H18": {"Vzz_1e21_V_per_m2": 2.65, "asymmetry": 0.07, "isotope": "2H", "quadrupole_coupling_size_MHz": 0.183, "highest_NQR_line_MHz": 0.14}, "H19": {"Vzz_1e21_V_per_m2": 2.68, "asymmetry": 0.08, "isotope": "2H", "quadrupole_coupling_size_MHz": 0.185, "highest_NQR_line_MHz": 0.143}, "O1": {"Vzz_1e21_V_per_m2": 17.3, "asymmetry": 0.71, "isotope": "17O", "quadrupole_coupling_size_MHz": 10.7, "highest_NQR_line_MHz": 2.96}, "O2": {"Vzz_1e21_V_per_m2": 16.2, "asymmetry": 0.9, "isotope": "17O", "quadrupole_coupling_size_MHz": 10.0, "highest_NQR_line_MHz": 2.69}, "O3": {"Vzz_1e21_V_per_m2": -13.0, "asymmetry": 0.8, "isotope": "17O", "quadrupole_coupling_size_MHz": 8.05, "highest_NQR_line_MHz": 2.2}, "N": {"Vzz_1e21_V_per_m2": -3.41, "asymmetry": 0.85, "Vzz_axis": "at 89° to the line to its nearest atom, an H", "isotope": "14N", "quadrupole_coupling_size_MHz": 1.68, "highest_NQR_line_MHz": 1.62}}}, "structure": {"cell": {"a": 9.866, "b": 6.352, "c": 11.475, "beta": 104.09}, "sites": [["C", "2a", -0.0041, 0, 0.3745], ["C", "2a", -0.0043, 0.8999, 0.72], ["C", "2a", 0.1112, 0.2576, 0.2786], ["C", "2a", 0.1065, 0.0563, 0.3255], ["C", "2a", 0.1107, 0.6424, 0.6213], ["C", "2a", 0.1058, 0.8429, 0.6704], ["C", "2a", 0.1232, 0.8433, 0.0494], ["C", "2a", 0.2097, 0.4879, 0.9459], ["C", "2a", 0.2233, 0.5812, 0.5601], ["C", "2a", 0.242, 0.2908, 0.9027], ["C", "2a", 0.2781, 0.5583, 0.0585], ["C", "2a", 0.3404, 0.1639, 0.9736], ["C", "2a", 0.3529, 0.4799, 0.6413], ["C", "2a", 0.3872, 0.4359, 0.1348], ["C", "2a", 0.4121, 0.2316, 0.0899], ["C", "2a", 0.4459, 0.3882, 0.5633], ["C", "2a", 0.5013, 0.088, 0.1657], ["H", "2a", -0.0066, 0.8445, 0.4132], ["H", "2a", -0.0093, 0.0575, 0.7554], ["H", "2a", 0.0335, 0.74, 0.0465], ["H", "2a", 0.1156, 0.9827, 0.1022], ["H", "2a", 0.1241, 0.8904, 0.9581], ["H", "2a", 0.1291, 0.5831, 0.8889], ["H", "2a", 0.1987, 0.3044, 0.2428], ["H", "2a", 0.1806, 0.4689, 0.4884], ["H", "2a", 0.191, 0.9466, 0.326], ["H", "2a", 0.1872, 0.9563, 0.6665], ["H", "2a", 0.1856, 0.2411, 0.814], ["H", "2a", 0.258, 0.7181, 0.5168], ["H", "2a", 0.3244, 0.3529, 0.6952], ["H", "2a", 0.3635, 0.009, 0.9435], ["H", "2a", 0.3886, 0.2528, 0.5149], ["H", "2a", 0.4241, 0.7194, 0.3147], ["H", "2a", 0.4479, 0.7846, 0.6988], ["H", "2a", 0.4558, 0.5051, 0.4959], ["H", "2a", 0.4872, 0.4294, 0.8661], ["O", "2a", 0.2496, 0.7414, 0.1085], ["O", "2a", 0.4193, 0.8349, 0.3713], ["O", "2a", 0.4544, 0.503, 0.2379], ["N", "2a", 0.4291, 0.6338, 0.7252]], "relaxed_in": "r²SCAN+rVV10", "starting_structure": "a measured one from the Crystallography Open Database"}, "ground_state": {"method": "r²SCAN+rVV10", "program": "dft", "energy_above_hull_meV_per_atom": 182, "magnetic_order": "none"}, "notes_on_the_results": {"notes": ["By Löwdin's projections, N's p orbital along the axis of Vzz holds 1.45 electrons, and the two across it 1.26 each on average. These counts move charge from anions to cations, so they compare only between sites with like neighbours, and to about 0.03 electron. In our tests an imbalance of under 0.2 electron followed the gradient poorly.", "Where the asymmetry is near 1, Vzz's sign and axis say little."]}, "run_times": {"this_property": ["r²SCAN+rVV10 single point with electric field gradients (80 atoms, 60 k-points): 32 s on 16 vCPUs (AMD EPYC).", "r²SCAN+rVV10 single point (80 atoms, 60 k-points): 33 s on 16 vCPUs (AMD EPYC).", "Together these used 17 vCPU-minutes."]}}